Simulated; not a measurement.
{"formula": "CoC6O2N6H8", "space_group": "C2/m", "property": "Raman spectrum", "method": {"name": "harmonic modes at Γ, from force constants by displacements in r²SCAN+rVV10", "program": "The DFT code, with our own scripts for the modes and their symmetries", "known_error": "In our tests on 11 magnets with a gap, ten of them with a U, half of 62 measured Raman lines were met within 1.2%, and nine in ten within 3.8%."}, "notes": ["Only a few kinds of bond are examined in naming a mode's motion, so it may also stretch others.", "Scattering by magnons is left out.", "A negative frequency is an imaginary one.", "The remaining notes are on the crystal's structure and ground state.", "Without a U, the gap in r²SCAN+rVV10 of a compound with moments on an open d shell can be several times too narrow.", "r²SCAN+rVV10 can choose the wrong magnetic order, or give one to a crystal that really has none."], "caution": "Some of these results are doubtful; see the notes after them.", "values": {"lines_allowed_by_symmetry": 33, "strongest_line_cm-1": null, "strongest_line_percent_of_area": null, "strongest_line_efficiency_1e-9_per_cm_per_sr": null, "total_efficiency_1e-9_per_cm_per_sr": null, "lines": [{"frequency_cm-1": -22, "symmetry": "Bg", "kinetic_energy_and_motion": "O 51%, N 33%"}, {"frequency_cm-1": 80, "symmetry": "Bg", "kinetic_energy_and_motion": "N 71%, C 26%"}, {"frequency_cm-1": 89, "symmetry": "Ag", "kinetic_energy_and_motion": "C 43%, N 29%, O 16%"}, {"frequency_cm-1": 121, "symmetry": "Bg", "kinetic_energy_and_motion": "C 63%, H 36%; turns CH₄O groups"}, {"frequency_cm-1": 132, "symmetry": "Ag", "kinetic_energy_and_motion": "C 48%, N 40%; shifts C₂N₃ groups"}, {"frequency_cm-1": 143, "symmetry": "Bg", "kinetic_energy_and_motion": "H 87%; turns CH₄O groups"}, {"frequency_cm-1": 164, "symmetry": "Ag", "kinetic_energy_and_motion": "N 62%, C 29%"}, {"frequency_cm-1": 182, "symmetry": "Bg", "kinetic_energy_and_motion": "N 47%, O 35%"}, {"frequency_cm-1": 186, "symmetry": "Bg", "kinetic_energy_and_motion": "N 69%, C 25%; turns C₂N₃ groups"}, {"frequency_cm-1": 194, "symmetry": "Ag", "kinetic_energy_and_motion": "C 40%, N 36%, O 19%"}, {"frequency_cm-1": 227, "symmetry": "Ag", "kinetic_energy_and_motion": "N 45%, C 26%, O 21%"}, {"frequency_cm-1": 279, "symmetry": "Ag", "kinetic_energy_and_motion": "N 95%; bends C₂N₃ groups"}, {"frequency_cm-1": 371, "symmetry": "Ag", "kinetic_energy_and_motion": "O 75%"}, {"frequency_cm-1": 490, "symmetry": "Bg", "kinetic_energy_and_motion": "C 77%, N 20%; bends C₂N₃ groups"}, {"frequency_cm-1": 522, "symmetry": "Bg", "kinetic_energy_and_motion": "C 81%, N 19%; bends C₂N₃ groups"}, {"frequency_cm-1": 528, "symmetry": "Ag", "kinetic_energy_and_motion": "C 60%, N 39%; bends C₂N₃ groups"}, {"frequency_cm-1": 686, "symmetry": "Ag", "kinetic_energy_and_motion": "C 68%, N 31%; bends C₂N₃ groups"}, {"frequency_cm-1": 763, "symmetry": "Bg", "kinetic_energy_and_motion": "H 95%; bends CH₄O groups"}, {"frequency_cm-1": 979, "symmetry": "Ag", "kinetic_energy_and_motion": "N 82%, C 17%; stretches C–N symmetrically"}, {"frequency_cm-1": 1034, "symmetry": "Ag", "kinetic_energy_and_motion": "C 48%, O 46%; stretches C–O"}, {"frequency_cm-1": 1132, "symmetry": "Ag", "kinetic_energy_and_motion": "H 86%; bends CH₄O groups"}, {"frequency_cm-1": 1189, "symmetry": "Bg", "kinetic_energy_and_motion": "H 79%, C 17%; bends CH₄O groups"}, {"frequency_cm-1": 1373, "symmetry": "Bg", "kinetic_energy_and_motion": "N 98%; stretches C–N antisymmetrically"}, {"frequency_cm-1": 1416, "symmetry": "Ag", "kinetic_energy_and_motion": "H 83%; bends CH₄O groups"}, {"frequency_cm-1": 1467, "symmetry": "Ag", "kinetic_energy_and_motion": "H 91%; bends CH₄O groups"}, {"frequency_cm-1": 1482, "symmetry": "Bg", "kinetic_energy_and_motion": "H 97%; bends CH₄O groups"}, {"frequency_cm-1": 1513, "symmetry": "Ag", "kinetic_energy_and_motion": "H 96%; bends CH₄O groups"}, {"frequency_cm-1": 2243, "symmetry": "Bg", "kinetic_energy_and_motion": "C 64%, N 36%; stretches C–N"}, {"frequency_cm-1": 2308, "symmetry": "Ag", "kinetic_energy_and_motion": "C 66%, N 34%; stretches C–N"}, {"frequency_cm-1": 2999, "symmetry": "Ag", "kinetic_energy_and_motion": "H 97%; stretches C–H symmetrically"}, {"frequency_cm-1": 3073, "symmetry": "Bg", "kinetic_energy_and_motion": "H 90%; stretches C–H antisymmetrically"}, {"frequency_cm-1": 3134, "symmetry": "Ag", "kinetic_energy_and_motion": "H 91%; stretches C–H antisymmetrically"}, {"frequency_cm-1": 3311, "symmetry": "Ag", "kinetic_energy_and_motion": "H 93%; stretches O–H"}], "optical_modes_by_where_symmetry_allows_them": {"Raman": "19Ag + 14Bg", "infrared": "14Au + 19Bu"}}, "structure": {"cell": {"a": 11.84, "b": 7.31, "c": 6.358, "beta": 120}, "sites": [["Co", "2a", 0, 0, 0], ["C", "4i", 0.23, 0, 0.8824], ["C", "8j", 0.0838, 0.3456, 0.3516], ["O", "4i", 0.1853, 0, 0.0535], ["N", "4i", 0.3763, 0, 0.5326], ["N", "8j", 0.0533, 0.2012, 0.2634], ["H", "4i", 0.1444, 0, 0.7016], ["H", "4i", 0.2581, 0, 0.222], ["H", "8j", 0.2119, 0.3774, 0.0946]], "relaxed_in": "r²SCAN+rVV10", "starting_structure": "a measured one from the Crystallography Open Database"}, "ground_state": {"method": "r²SCAN+rVV10", "program": "dft", "energy_above_hull_meV_per_atom": 290, "magnetic_order": "ferromagnetic", "kind_of_order_is_decided_in_this_method": false}, "notes_on_the_results": {"notes": ["The lines' areas aren't calculated. The DFT code gives a magnet's only in a GGA, and in PBEsol without a U this one has no gap, or almost none.", "The lowest frequency is too near zero to tell whether the crystal would distort, since for such a vibration a real one under 49 cm⁻¹ can't be told from an imaginary one.", "Its harmonic spectrum, by frozen waves, leaves it unsettled whether any mode is imaginary. The lowest came out at 22i cm⁻¹ at Γ.", "The remaining notes are on the crystal's structure and ground state.", "Its volume ends 6% smaller than in the measured structure from which it began. The calculation leaves out thermal and zero-point expansion.", "The magnetic order is undecided, since the lowest states are too close to rank with confidence.", "The gap depends on the order: in r²SCAN+rVV10 and on the same k-points, another state, with opposed spins and no net moment, has a gap that is 0.27 eV wider."]}, "run_times": {"this_property": ["r²SCAN+rVV10 finite-difference Γ-point phonons with their ground state (23 atoms, 72 k-points, spin-polarised): 10 min on 16 vCPUs (Intel Xeon).", "PBEsol single point (23 atoms, 48 k-points, spin-polarised): 7 s on 4 vCPUs (Intel Xeon).", "Together these used 2.8 vCPU-hours."]}}